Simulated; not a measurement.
{"formula": "Ti2NbCu", "space_group": "P4/mmm", "property": "plasma frequency and Fermi velocity", "method": {"name": "r²SCAN", "program": "The DFT code and BoltzTraP2 26.3.1", "known_error": "In our tests on 28 metals, its plasma frequencies missed the measured ones by 13% in the median and were mostly too high, most of all in the magnets Fe and FeSn, at 1.7 and 2.6 times the measured."}, "notes": ["BoltzTraP2 interpolated the bands from 2616 irreducible k-points. The sums over the Fermi surface are at 300 K, without spin–orbit coupling. The plasma frequency is Drude's, unscreened. All electrons are taken to have one mean free path λ, which isn't calculated. Correlations that make electrons heavier are left out.", "These are the figures of the magnetic order that is given, and can change much with that order."], "caution": "The crystal's structure or ground state is in some doubt; see the notes after the results.", "structure": {"cell": {"a": 3.212, "c": 6.161}, "sites": [["Ti", "2g", 0, 0, 0.2567], ["Nb", "1c", 0.5, 0.5, 0], ["Cu", "1d", 0.5, 0.5, 0.5]], "relaxed_in": "r²SCAN", "starting_structure": "a calculated one from the Alexandria database"}, "values": {"plasma_frequency_eV": 4.01, "rms_fermi_velocity_1e5_m_per_s": 3.09, "resistivity_times_mean_free_path_1e-16_ohm_m2": 10.1, "lowest_plasma_frequency_eV": 3.47, "highest_plasma_frequency_eV": 4.26, "resistivity_times_mean_free_path_along_best_axis_1e-16_ohm_m2": 9.0, "resistivity_times_mean_free_path_along_worst_axis_1e-16_ohm_m2": 13.2}, "ground_state": {"method": "r²SCAN", "program": "dft", "energy_above_hull_meV_per_atom": 78, "magnetic_order": "antiferromagnetic"}, "notes_on_the_results": {"notes": ["The plasma frequency is 4.26 eV in the ab plane and 3.47 along c, with a root mean square of 4.01. On their own k-mesh, these sums have 1.02 states per eV and atom at the Fermi level.", "The resistivity times λ is 9.00 × 10⁻¹⁶ Ω m² in the ab plane and 13.2 along c, with a harmonic mean of 10.1.", "The remaining notes are on the crystal's structure and ground state.", "DFT often gives a metal weak moments that the real one lacks, so this one's may not be real."]}, "run_times": {"this_property": ["r²SCAN single point with band energies, 13 runs (8 atoms, 1,728 k-points, spin-polarised): from 30 s (bands at 65 k-points) to 91 s (bands at 387 k-points) on 16 vCPUs (Intel Xeon), summing to 13 min.", "BoltzTraP2, band interpolation and Boltzmann transport, 5 runs (8 atoms, 14 bands): from 8 s (65 irreducible k-points) to 75 s (2,616 irreducible k-points) on 4 vCPUs (AMD EPYC), summing to 1.9 min.", "Together these used 3.6 vCPU-hours."]}}